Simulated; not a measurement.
{"formula": "AlN", "space_group": "P6_3mc", "property": "an insulator's quasiparticle gap, as photoemission measures it", "method": {"name": "G₀W₀, starting from the crystal as relaxed in r²SCAN", "program": "dft", "settings": {"start": "PBE"}, "as_run": ["G₀W₀ from PBE, by the DFT code, on the structure that r²SCAN relaxed in the DFT code, with the screening's full dependence on frequency and without spin–orbit coupling or phonons."], "by_quantity": ["band gap, least direct gap: G₀W₀ from PBE"], "in_general": "One step of many-body perturbation theory corrects a starting functional's band edges for screened exchange and correlation. Excitons, phonons and spin–orbit coupling, which usually lower absorption edges, are left out. Started from r²SCAN it averaged 0.1 eV above 24 simple solids' measured gaps, and started from HSE06 0.3, scattering by 0.2. From r²SCAN, shallow filled d levels left gaps too narrow, by 1.4 eV in CuCl and 0.5 in ZnO, probably partly because our basis is incomplete. The DFT code calculates the quasiparticle levels. Our own scripts extrapolate them in plane waves and k-points, interpolate the corrections onto the crystal's denser bands, and for heavy atoms may estimate spin–orbit coupling from its effect in r²SCAN.", "caveats": ["One step of GW depends on its start. From PBE it usually leaves gaps too narrow, most with shallow filled d levels, or where it more than doubles PBE's gap."]}, "notes": ["G₀W₀ from PBE, by the DFT code, on the structure that r²SCAN relaxed in the DFT code, with the screening's full dependence on frequency and without spin–orbit coupling or phonons."], "values": {"band_gap_by_G₀W₀_from_PBE_in_eV": 6.02, "least_direct_gap_by_G₀W₀_from_PBE_in_eV": 6.02, "excess_of_the_least_direct_gap_over_the_band_gap_by_G₀W₀_from_PBE_in_eV": 0}, "structure": {"cell": {"a": 3.107, "c": 4.978}, "sites": [["Al", "2b", "1/3", "2/3", 0], ["N", "2b", "1/3", "2/3", 0.3816]], "relaxed_in": "r²SCAN", "starting_structure": "a measured one from the Crystallography Open Database"}, "notes_on_the_results": {"notes": ["Band gap by G₀W₀: 6.02 eV, direct, at Γ.", "In PBE, G₀W₀'s two edge states lie 4.23 eV apart. With bare exact exchange in place of PBE's exchange and correlation they would lie 12.9 eV apart, so screening takes back 6.8 eV. The quasiparticles' weights Z are 0.79 at the top and 0.82 at the bottom.", "Convergence: 144 k-points, with the screening and the empty bands cut off at 100 eV, give an unconverged 5.78 eV. Extrapolating the mesh, from 75 and 144 points, changes that by −0.01 eV. Extrapolating the basis, by runs with harder PAW files and cutoffs of up to 600 eV on a coarser mesh, changes it by +0.25 eV. The numerical error is about ±0.06 eV, mostly from the basis."], "on_the_method": {"caveats": ["The numerical error is about ±0.06 eV, mostly from the basis."], "uncertainty_of_the_calculation": {"band gap": "0.06 eV"}}}, "run_times": {"this_calculation": ["G₀W₀@PBE quasiparticle energies with their ground state, 6 runs (4 atoms): from 4 s (18 k-points, 102 bands, 100 eV screening cutoff) to 9.1 min (18 k-points, 1,405 bands, 600 eV screening cutoff) on 4 vCPUs (AMD EPYC), summing to 14 min.", "r²SCAN single point with band energies (4 atoms, 320 k-points, bands at 26 k-points): 3 s on 4 vCPUs (Intel Xeon).", "Together these used 54 vCPU-minutes."]}}